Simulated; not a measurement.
{"formula": "V4SnC2As", "space_group": "P-6m2", "property": "magnetic moments under pressure", "method": {"name": "r²SCAN, from cells of slightly less and more volume with the shape and atoms relaxed, at 0 K", "program": "dft", "known_error": "In our tests of r²SCAN on three strongly magnetic metals, the net moment's fall with pressure was within 12% of the measured one in two of them, but three times too small in YFe₂, and in 29 crystals whose d ln m/d ln V was 1 or more, another meta-GGA found no magnetic order in half, and typically differed by a factor of two in the rest."}, "notes": ["The values leave out spin–orbit coupling.", "The remaining notes are on the crystal's structure and ground state.", "r²SCAN puts grey tin, the reference for Sn, about 0.1 eV per atom too far below white tin, the metal (against the real difference in Mehl et al., arXiv:2010.07168). So a metal's formation energy can be about 0.1 eV too high for each Sn atom, as our fit to measured intermetallics also finds, with a wide scatter. That changes its energy above the hull only where elemental Sn is a competing phase.", "r²SCAN can give a metal moments that are too large, or that the real one lacks, and can choose the wrong order."], "caution": "The crystal's structure or ground state is in some doubt; see the notes after the results.", "values": {"log_moment_slope_with_log_volume": 8.4, "hydrostatic_bulk_modulus_GPa": 168}, "structure": {"cell": {"a": 3.099, "c": 12.162}, "sites": [["V", "2g", 0, 0, 0.3541], ["V", "2h", "1/3", "2/3", 0.1858], ["Sn", "1a", 0, 0, 0], ["C", "2i", "2/3", "1/3", 0.2667], ["As", "1d", "1/3", "2/3", 0.5]], "relaxed_in": "r²SCAN", "starting_structure": "a calculated one from the Open Quantum Materials Database"}, "ground_state": {"method": "r²SCAN", "program": "dft", "energy_above_hull_meV_per_atom": 52, "magnetic_order": "ferromagnetic", "kind_of_order_is_decided_in_this_method": false}, "notes_on_the_results": {"notes": ["With 2% less and more volume (steps of 0.02 in ln V), and the shape and atoms relaxed, in the same magnetic order, the pressure changes by +3.51 and −3.21 GPa, which is a bulk modulus of 168 GPa. Each 1% of volume changes a by 0.34% and c by 0.32%.", "The integral of the spin density's size, which is 0.24 μB per atom, changes by −17.43% when squeezed and by +16.17% when stretched, so d ln m/d ln V is 8.40. The net moment changes by −0.157 and +0.129 μB per formula unit.", "The remaining notes are on the crystal's structure and ground state.", "The magnetic order is undecided, since the lowest states are too close to rank with confidence."]}, "run_times": {"this_property": ["r²SCAN relaxation in a fixed cell, 5 runs (8 atoms, 1,024 k-points, spin-polarised): from 22 s (1 step) to 52 s (4 steps) on 16 vCPUs (Intel Xeon), summing to 2.9 min."]}}